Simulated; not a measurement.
{"formula": "MnRh4CuAl2", "space_group": "P4/mmm", "property": "plasma frequency and Fermi velocity", "method": {"name": "r²SCAN", "program": "The DFT code and BoltzTraP2 26.3.1", "known_error": "In our tests on 28 metals, its plasma frequencies missed the measured ones by 13% in the median and were mostly too high, most of all in the magnets Fe and FeSn, at 1.7 and 2.6 times the measured."}, "notes": ["The sums over the Fermi surface are at 300 K, without spin–orbit coupling, averaged over magnetic domains. The plasma frequency is Drude's, unscreened. All electrons are taken to have one mean free path λ, which isn't calculated. Correlations that make electrons heavier are left out.", "These are the figures of the magnetic order that is given, and can change much with that order.", "The remaining notes are on the crystal's structure and ground state.", "r²SCAN can give a metal moments that are too large, or that the real one lacks, and can choose the wrong order."], "caution": "Some of these results are doubtful; see the notes after them.", "values": {"plasma_frequency_eV": 4.15, "rms_fermi_velocity_1e5_m_per_s": 3.96, "resistivity_times_mean_free_path_1e-16_ohm_m2": 12.6, "lowest_plasma_frequency_eV": 3.96, "highest_plasma_frequency_eV": 4.25, "resistivity_times_mean_free_path_along_best_axis_1e-16_ohm_m2": 12.0, "resistivity_times_mean_free_path_along_worst_axis_1e-16_ohm_m2": 13.8}, "structure": {"cell": {"a": 4.214, "c": 5.961}, "sites": [["Mn", "1a", 0, 0, 0], ["Rh", "4i", 0, 0.5, 0.252], ["Cu", "1d", 0.5, 0.5, 0.5], ["Al", "1b", 0, 0, 0.5], ["Al", "1c", 0.5, 0.5, 0]], "relaxed_in": "r²SCAN", "starting_structure": "a calculated one from the Open Quantum Materials Database"}, "ground_state": {"method": "r²SCAN", "program": "dft", "energy_above_hull_meV_per_atom": 10, "magnetic_order": "antiferromagnetic"}, "notes_on_the_results": {"notes": ["The plasma frequency is 4.25 eV in the ab plane and 3.96 along c, with a root mean square of 4.15. On their own k-mesh, these sums have 0.56 states per eV and atom at the Fermi level.", "The resistivity times λ is 12.0 × 10⁻¹⁶ Ω m² in the ab plane and 13.8 along c, with a harmonic mean of 12.6.", "A check of the slopes at some points suggests that the interpolation makes the plasma frequency about 4% too low."]}, "run_times": {"this_property": ["r²SCAN single point with band energies, 46 runs (16 atoms, 432 k-points, spin-polarised): from 30 s (bands at 72 k-points) to 76 s (bands at 320 k-points) on 16 vCPUs (AMD EPYC), summing to 46 min.", "BoltzTraP2, band interpolation and Boltzmann transport, 5 runs (16 atoms, 22 bands): from 6 s (176 irreducible k-points) to 69 s (3,048 irreducible k-points) on 4 vCPUs (AMD EPYC), summing to 1.8 min.", "BoltzTraP2, band interpolation and Boltzmann transport (16 atoms, 22 bands, 8,547 irreducible k-points): 4.5 min on 32 vCPUs (AMD EPYC).", "Together these used 15 vCPU-hours."]}}